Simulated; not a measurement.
{"formula": "WOCl4", "space_group": "I4", "property": "relaxed structure and ground state", "method": {"name": "r²SCANh", "program": "dft", "in_general": "The crystal is relaxed with density functional theory in a plane-wave PAW code, using r²SCANh, a hybrid of r²SCAN with a tenth of exact exchange, with spin. DFT starts from a learned potential's guess (PET-MAD or PET-OMat) where that lies near the starting structure, and from the starting structure too where the guess goes far. A few collinear magnetic orders are tried wherever a moment survives, and the relaxation keeps the starting symmetry unless such an order lowers it. All this is at 0 K, for perfectly ordered crystals, without zero-point energy, spin–orbit coupling, a Hubbard U or long-range dispersion forces. Here r²SCAN relaxes each crystal first and searches its magnetic orders. r²SCANh then relaxes it again on a coarser k-mesh, and its energy is corrected to the usual mesh by the change that r²SCAN shows between the two. That leaves an error of about 2 meV per atom in an insulator, and up to 20 in a metal. Where both functionals give a crystal no moments and a gap of over 0.15 eV, and r²SCAN shows that the coarser mesh displaces its structure, that is corrected in the same way."}, "values": {"volume_Å3_per_atom": 25.41, "density_g_per_cm3": 3.72, "formation_energy_eV_per_atom": -1.358, "band_gap_eV": 2.84, "least_direct_gap_eV": 3.02, "magnetic_order": "none"}, "structure": {"cell": {"a": 8.795, "c": 3.941}, "sites": [["W", "2a", 0, 0, 0], ["O", "2a", 0, 0, 0.4349], ["Cl", "8c", 0.0649, 0.7508, 0.9195]], "relaxed_in": "r²SCANh", "starting_structure": "a measured one from the Crystallography Open Database", "before_relaxation": {"space_group": "I4", "cell": {"a": 8.48, "c": 3.995}, "sites": [["W", "2a", 0, 0, 0], ["O", "2a", 0, 0, 0.455], ["Cl", "8c", 0.0669, 0.7416, 0.9211]]}}, "measured": ["Measured at an unlisted temperature: a = 8.480 Å and c = 3.995 Å (Hess and Hartung, Zeitschrift für anorganische und allgemeine Chemie 344, 157, 1966; COD 1537407). The relaxed volume is 6.1% larger. In the measured cell, the relaxed fractional coordinates put every atom within 0.09 Å of its measured place."], "notes_on_the_results": {"notes": ["Relaxed WOCl₄: space group I4, 6 atoms in the primitive cell, 25.41 Å³ per atom, 3.72 g/cm³", "Neighbours: W has 2 O at 1.71 and 2.23 Å and 4 Cl at 2.29 Å [WO₂Cl₄ octahedron, uneven bonds, angles 82 to 98°]. O has 2 W at 1.71 and 2.23 Å (180° apart). Cl has 1 W at 2.29 Å. The shortest W–W distance is 3.94 Å.", "The strongest bonds, judged by their lengths, form chains, and the shortest contact between those is Cl–Cl at 3.78 Å.", "Formation energy: −1.358 eV per atom, from bcc W (space group Im-3m), O₂ molecules and Cl₂ molecules.", "Magnetism: no moments.", "r²SCAN had relaxed the crystal to 25.24 Å³ per atom.", "Band gap (r²SCANh): 2.84 eV, indirect, from a point near k = (0.07, 0.73, 0.27) to Γ. The least direct gap is 3.02 eV, at a point near k = (0.1, 0.23, 0.02). On this structure r²SCAN's gap is 2.17 eV, and its least direct gap is 2.35 eV. Here k is in the reciprocal axes of the conventional cell."]}, "run_times": {"this_calculation": ["r²SCAN single point, 3 runs (6 atoms): from 2 s (45 k-points) to 10 s (81 k-points, spin-polarised) on 4 vCPUs (AMD EPYC), summing to 17 s.", "r²SCAN relaxation (6 atoms, 81 k-points, 10 steps): 38 s on 4 vCPUs (Intel Xeon).", "r²SCAN relaxation (6 atoms, 320 k-points, 2 steps): 4 s on 16 vCPUs (AMD EPYC).", "r²SCANh relaxation (6 atoms, 45 k-points, 7 steps): 98 s on 16 vCPUs (AMD EPYC).", "r²SCAN single point with band energies, 3 runs (6 atoms, 81 k-points): from 4 s (bands at 15 k-points) to 7 s (bands at 33 k-points) on 4 vCPUs (AMD EPYC), summing to 18 s.", "r²SCANh single point with band energies (6 atoms, 81 k-points, bands at 2 k-points): 18 s on 16 vCPUs (AMD EPYC).", "Together these used 37 vCPU-minutes."]}}